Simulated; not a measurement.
{"formula": "TiIr5Ga4", "space_group": "P4/mmm", "property": "electric field gradients and quadrupole couplings", "method": {"name": "r²SCAN", "program": "dft", "known_error": "These runs use the DFT code's usual PAW data, as the ground state did."}, "notes": ["The gradients are for atoms at rest. Vzz is the tensor's principal value of largest size. A coupling is the size of eQVzz/h, for the isotope's tabulated quadrupole moment Q (Stone, IAEA, INDC(NDS)-0833, 2021). A site's number counts its element's sites in the structure's order.", "Spin–orbit coupling is left out, which can move the gradients at and beside Ir. In our tests it moved some heavy elements' by next to nothing, and Bi's in Bi₂Se₃ by over half.", "The gradients are those of the magnetic state, whose order, uneven filling of the orbitals or slight distortion can give a site a gradient or an asymmetry that the structure's symmetry forbids. Where it makes a site's atoms differ, the largest is given. An NQR line leaves out the hyperfine field of that order, which would split it."], "caution": "Some of these results are doubtful; see the notes after them.", "values": {"sites": {"Ti": {"Vzz_1e21_V_per_m2": 1.94, "asymmetry": 0.0, "isotope": "49Ti", "quadrupole_coupling_size_MHz": 11.6, "highest_NQR_line_MHz": 2.49}, "Ir1": {"Vzz_1e21_V_per_m2": -9.71, "asymmetry": 0.0, "Vzz_axis": "along c", "isotope": "191Ir", "quadrupole_coupling_size_MHz": 192, "highest_NQR_line_MHz": 95.8}, "Ir2": {"Vzz_1e21_V_per_m2": -8.8, "asymmetry": 0.0, "Vzz_axis": "along c", "isotope": "191Ir", "quadrupole_coupling_size_MHz": 174, "highest_NQR_line_MHz": 86.9}, "Ir3": {"Vzz_1e21_V_per_m2": -8.91, "asymmetry": 0.0, "Vzz_axis": "along c", "isotope": "191Ir", "quadrupole_coupling_size_MHz": 176, "highest_NQR_line_MHz": 87.9}, "Ga1": {"Vzz_1e21_V_per_m2": -1.05, "asymmetry": 0.0, "isotope": "69Ga", "quadrupole_coupling_size_MHz": 4.36, "highest_NQR_line_MHz": 2.18}, "Ga2": {"Vzz_1e21_V_per_m2": 0.54, "asymmetry": 0.0, "isotope": "69Ga", "quadrupole_coupling_size_MHz": 2.23, "highest_NQR_line_MHz": 1.12}}}, "structure": {"cell": {"a": 3.089, "c": 14.797}, "sites": [["Ti", "1a", 0, 0, 0], ["Ir", "1d", 0.5, 0.5, 0.5], ["Ir", "2h", 0.5, 0.5, 0.1002], ["Ir", "2h", 0.5, 0.5, 0.3002], ["Ga", "2g", 0, 0, 0.202], ["Ga", "2g", 0, 0, 0.4002]], "relaxed_in": "r²SCAN", "starting_structure": "a calculated one from the Alexandria database"}, "ground_state": {"method": "r²SCAN", "program": "dft", "energy_above_hull_meV_per_atom": 94, "magnetic_order": "antiferromagnetic", "kind_of_order_is_decided_in_this_method": false}, "notes_on_the_results": {"notes": ["By Löwdin's projections in the DFT code, Ir1's d orbitals hold 8.14 electrons, and dxy + dx²−y² − (dxz + dyz)/2 − dz² is +0.01, with z along the axis of Vzz; Ir2's d orbitals hold 8.06 electrons, and dxy + dx²−y² − (dxz + dyz)/2 − dz² is +0.03, with z along the axis of Vzz; Ir3's d orbitals hold 8.15 electrons, and dxy + dx²−y² − (dxz + dyz)/2 − dz² is +0.01, with z along the axis of Vzz. These counts move charge from anions to cations, so they compare only between sites with like neighbours, and to about 0.03 electron. A positive imbalance makes Vzz more positive, but uneven p orbitals, which aren't counted, often outweigh it.", "The gradient at Ir1, Ir2 and Ir3 is less sure than the known error says.", "At Ti, Ga1 and Ga2, a coarser mesh of k-points may change the gradient by up to a quarter, or by 0.04 × 10²¹ V/m² where it is small.", "The remaining notes are on the crystal's structure and ground state.", "The magnetic order is undecided, since the lowest states are too close to rank with confidence. DFT often gives a metal weak moments that the real one lacks, so this one's may not be real.", "Spin–orbit coupling takes the ground state's largest spin moment from 0.18 to 0.09 μB."]}, "run_times": {"this_property": ["r²SCAN single point with electric field gradients (20 atoms, 900 k-points, spin-polarised): 4.5 min on 16 vCPUs (Intel Xeon).", "r²SCAN single point with electric field gradients on a coarser k-mesh as a check (20 atoms, 324 k-points, spin-polarised): 4.2 min on 4 vCPUs (Intel Xeon).", "r²SCAN single point (20 atoms, 338 k-points, spin-polarised): 54 s on 16 vCPUs (AMD EPYC).", "Together these used 1.7 vCPU-hours."]}}